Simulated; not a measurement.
{"formula": "La4Co3RuSi4", "space_group": "P-4m2", "property": "Bader charges", "method": {"name": "r²SCAN, with Bader's analysis of the density", "program": "our DFT code", "known_error": "In our tests on over 100 crystals, our DFT code's and VASP's mean charges of an element differed by 0.01 e in the median, and by about 0.3 e at most, in perchlorates, where our DFT code's match a calculation with all the electrons."}, "notes": ["Sites are numbered by element in the order of the structure's list, and are given only where an element's atoms differ by 0.05 e or more.", "A Bader charge is not an oxidation state: in a salt it's usually smaller, and in an alloy it also counts how the atoms share the space.", "Our own script averages the atoms' charges, and gives any maximum of the density on a bond between two like atoms of a non-metal or metalloid to those atoms.", "Electrons between the atoms, as in an electride, count as an atom's unless the density has a maximum there.", "The remaining notes are on the crystal's structure and ground state.", "r²SCAN puts the magnetic metals Cr, Fe and Co too low in energy beside many of their compounds, so one that has been made can seem unstable, most of all where that element is among its competing phases.", "r²SCAN can give a metal moments that are too large, or that the real one lacks, and can choose the wrong order."], "caution": "The crystal's structure or ground state is in some doubt; see the notes after the results.", "structure": {"cell": {"a": 4.077, "c": 14.815}, "sites": [["La", "2g", 0, 0.5, 0.1511], ["La", "2g", 0, 0.5, 0.6561], ["Co", "1a", 0, 0, 0], ["Co", "1b", 0.5, 0.5, 0], ["Co", "1c", 0.5, 0.5, 0.5], ["Ru", "1d", 0, 0, 0.5], ["Si", "2g", 0, 0.5, 0.4189], ["Si", "2g", 0, 0.5, 0.9224]], "relaxed_in": "r²SCAN", "starting_structure": "a calculated one, made by putting other elements into a structure from the Materials Project or the Crystallography Open Database and relaxing it with the learned potential PET-OMat"}, "values": {"mean_charges_e": {"La": 1.21, "Co": -0.51, "Ru": -1.21, "Si": -0.52}, "charges_of_unlike_sites_e": {"Co1": -0.54, "Co2": -0.54, "Co3": -0.46, "Si1": -0.38, "Si2": -0.67}, "mean_basin_volumes_Å3": {"La": 26.1, "Co": 13.7, "Ru": 18.7, "Si": 20.5}}, "ground_state": {"method": "r²SCAN", "program": "our DFT code", "energy_above_hull_meV_per_atom": 6, "magnetic_order": "antiferromagnetic", "kind_of_order_is_decided_in_this_method": false}, "notes_on_the_results": {"notes": ["The remaining notes are on the crystal's structure and ground state.", "The magnetic order is undecided, since the lowest states are too close to rank with confidence.", "In its magnetic order, a distortion strains the crystal by up to 0.4%, which is averaged out in the structure that is given."]}, "run_times": {"this_property": ["Our DFT code, r²SCAN single point with Bader charges (24 atoms, 196 k-points, spin-polarised): 6.3 min on 16 vCPUs (AMD EPYC)."]}}